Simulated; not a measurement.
{"formula": "PbVO3Cl", "space_group": "Pnma", "property": "relaxed structure and ground state", "method": {"name": "vdW-DF2", "program": "VASP 6.6.1", "in_general": "The crystal is relaxed with density functional theory in VASP, a plane-wave PAW code, using vdW-DF2, a nonlocal van der Waals functional, with spin. DFT starts from a learned potential's guess (PET-MAD or PET-OMat) where that lies near the starting structure, and from the starting structure too where the guess goes far. A few collinear magnetic orders are tried wherever a moment survives, and the relaxation keeps the starting symmetry unless such an order lowers it. All this is at 0 K, for perfectly ordered crystals, without zero-point energy, spin–orbit coupling or a Hubbard U. VASP gives the energies, forces and stresses, and our own optimiser moves the atoms and the cell, with the stress corrected for the finite cutoff.", "caveats": ["Spin–orbit coupling, which is left out, may narrow this gap. In our tests on 186 insulators with lead, pooled over methods from PBE and r²SCAN to hybrids and G₀W₀, it took 0.3 eV off the gap in the median, and up to 1.4."]}, "values": {"volume_Å3_per_atom": 17.54, "density_g_per_cm3": 5.39, "formation_energy_eV_per_atom": -2.188, "band_gap_eV": 2.11, "least_direct_gap_eV": 2.26, "magnetic_order": "none"}, "structure": {"cell": {"a": 10.495, "b": 5.414, "c": 7.409}, "sites": [["Pb", "4c", 0.1667, 0.25, 0.1102], ["V", "4c", 0.0248, 0.25, 0.5709], ["O", "4c", 0.1335, 0.25, 0.7305], ["O", "8d", 0.0861, 0.007, 0.3889], ["Cl", "4c", 0.391, 0.25, 0.4456]], "relaxed_in": "vdW-DF2", "starting_structure": "a measured one from the Crystallography Open Database", "before_relaxation": {"space_group": "Pnma", "cell": {"a": 10.022, "b": 5.287, "c": 7.171}, "sites": [["Pb", "4c", 0.1701, 0.25, 0.1154], ["V", "4c", 0.0274, 0.25, 0.5681], ["O", "4c", 0.1401, 0.25, 0.7284], ["O", "8d", 0.0892, 0.0084, 0.3867], ["Cl", "4c", 0.3951, 0.25, 0.447]]}}, "measured": ["Measured at 153 K: a = 10.022 Å, b = 5.287 Å and c = 7.171 Å (Sahin and Emirdag-Eanes, Zeitschrift für Kristallographie - New Crystal Structures 222, 159, 2007; COD 8102966). The relaxed volume is 10.8% larger. In the measured cell, the relaxed fractional coordinates put every atom within 0.07 Å of its measured place."], "notes_on_the_results": {"notes": ["Relaxed PbVO₃Cl: space group Pnma, 24 atoms in the primitive cell, 17.54 Å³ per atom, 5.39 g/cm³", "Neighbours: Pb has 3 O (2 at 2.59 and 1 at 2.83 Å) and 4 Cl (1 at 2.92, 2 at 3.03 and 1 at 3.42 Å) [2 more O at 3.37 Å]. V has 5 O (1 at 1.64, 2 at 1.84 and 2 at 1.99 Å) [VO₅ square pyramid]. O1 has 1 V at 1.64 Å and 1 Pb at 2.83 Å (V–O–Pb 143°). O2 has 2 V at 1.84 and 1.99 Å (101° apart) and 1 Pb at 2.59 Å. Cl has 4 Pb (1 at 2.92, 2 at 3.03 and 1 at 3.42 Å). The shortest V–V distance is 2.95 Å and Pb–V 3.72 Å.", "The strongest bonds, judged by their lengths, form layers, and the shortest contact between those is Pb–O at 3.37 Å.", "DFT ends in this structure both from the starting structure and from a learned potential's guess.", "Formation energy: −2.188 eV per atom, from fcc Pb (space group Fm-3m), bcc V (space group Im-3m), O₂ molecules and Cl₂ molecules.", "Magnetism: no moments survive from a start with parallel spins.", "Band gap (vdW-DF2): 2.11 eV, indirect, from a point near k = (0.5, 0.3, 0) to the zone-boundary point k = (0.5, 0, 0.5). The least direct gap is 2.26 eV, at a point near k = (0.2, 0.03, 0.04). Spin–orbit coupling, which is left out, may narrow this gap. In our tests on 186 insulators with lead, pooled over methods from PBE and r²SCAN to hybrids and G₀W₀, it took 0.3 eV off the gap in the median, and up to 1.4. Here k is in the reciprocal axes of the conventional cell."]}, "run_times": {"this_calculation": ["The learned potential PET-OMat, first guess at the structure, which DFT may not use (24 atoms): 11 s on 4 vCPUs (AMD EPYC).", "VASP, vdW-DF2 single point, 2 runs (24 atoms, spin-polarised, light settings): 3.2 min (12 k-points) and 4.7 min (18 k-points) on 32 vCPUs.", "The learned potential PET-OMat, finite-difference Hessian to precondition DFT's relaxation, 3 runs (24 atoms): 10 to 11 s each on 4 vCPUs (AMD EPYC), summing to 31 s.", "VASP, vdW-DF2 relaxation, 3 runs (24 atoms): from 8.2 min (12 k-points, 7 steps) to 12 min (12 k-points, 9 steps) on 32 vCPUs, summing to 30 min.", "VASP, vdW-DF2 single point with band energies (24 atoms, 45 k-points, bands at 105 k-points): 18 min on 32 vCPUs (AMD EPYC).", "Together these used 30 vCPU-hours."]}}